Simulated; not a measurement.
{"formula": "HfO2", "space_group": "Pbca", "property": "point defect", "of": {"defect": "N on O's site", "site": ["O", "8c", 0.1275, 0.7102, 0.3742]}, "method": {"name": "r²SCAN supercell at one k-point, searched from several starting structures in PBEsol, relaxed in VASP, given its energies by single points in our DFT code, corrected for its size, and set against HSE06's band edges, with VASP's changes of energy in a larger supercell of 192 atoms", "program": "VASP 6.6.1 for the supercells' structures, with our DFT code for their energies, our DFT code for the band edges and the permittivity, and pydefect 0.10.1 for the correction", "known_error": "Twenty-four acceptors' levels were 0.26 eV from measured ones on average, and mostly too deep; formation energies were 0.5 eV off for Schottky and Frenkel pairs, nearly all in halides, and a like calculation of neutral oxygen vacancies was 0.8 eV off; those tests had no larger supercell, with which 21 acceptors' error fell from 0.22 to 0.16 eV. All those tests but the oxygen vacancies' had VASP's energies for the supercells, and not our DFT code's. The cells weren't relaxed again in our DFT code, which would usually change the energies only slightly. A capture's relaxation and emission peak are more sensitive to that."}, "notes": ["The remaining notes are on the crystal's structure and ground state.", "The measured crystal that matches it was made under high pressure, and may be only metastable at normal pressure.", "A real form can lie above another if it is made at high pressure or temperature. DFT can also misrank two forms, as r²SCAN puts rutile above anatase, and hcp Co above bcc.", "The gap in r²SCAN is typically 20 to 30% too narrow, by our tests."], "caution": "Some of these results are doubtful; see the notes after them.", "values": {"host_band_gap_eV": 5.97, "stable_charges": null, "transition_levels": [{"charges": "+3/+2", "above_valence_band_eV": 1.38, "below_conduction_band_eV": 4.59}, {"charges": "+2/+1", "above_valence_band_eV": null, "below_conduction_band_eV": null}, {"charges": "+1/0", "above_valence_band_eV": null, "below_conduction_band_eV": null}, {"charges": "0/-1", "above_valence_band_eV": 2.39, "below_conduction_band_eV": 3.58}], "formation_energy_with_fermi_level_at_valence_band_top_eV": {"+3": -2.5, "+2": -1.11, "+1": null, "0": 2.25, "-1": 4.63}, "formation_energy_with_fermi_level_in_mid_gap_eV": 1.65, "growth_for_these_energies": {"favours_the_defect": "most", "chemical_potentials_from_elements_at_0_K_eV": {"N": -1.03, "O": -4.08}, "in_equilibrium_with": ["N₂ gas at 1000 K and 1 bar", "solid Hf₃O₃N₂ from our own calculations"]}, "unpaired_electrons": {"+3": 0, "+2": 1, "+1": 0, "0": 1, "-1": 0}, "capture_of_a_carrier": {"charge_before": 0, "captures": "electron", "zero_phonon_line_eV": 3.58, "relaxation_energy_eV": null, "mean_phonon_energy_meV": null, "huang_rhys_factor": null, "classical_barrier_to_nonradiative_capture_eV": null, "emission_peak_if_radiative_eV": null, "emission_width_at_300_K_eV": null}}, "structure": {"cell": {"a": 5.063, "b": 10.012, "c": 5.23}, "sites": [["Hf", "8c", 0.2453, 0.1155, 0.0351], ["O", "8c", 0.0023, 0.0229, 0.7385], ["O", "8c", 0.1275, 0.7102, 0.3742]], "relaxed_in": "r²SCAN", "starting_structure": "a measured one from the Crystallography Open Database"}, "ground_state": {"method": "r²SCAN", "program": "our DFT code", "energy_above_hull_meV_per_atom": 15, "magnetic_order": "none"}, "notes_on_the_results": {"notes": ["Charges from +3 to −1 were calculated, in a supercell of 96 atoms whose images lie 10.5 Å apart. There, at one mean-value k-point, away from Γ, VASP relaxed 65 defect structures with PBEsol, and then, with r²SCAN, the best at each charge that the defect held. A relaxation stops, often at its first step in the second functional, once it is predicted to gain under 4 meV more in the first or 8 meV in the second, and that gain is counted. One that runs out of steps may have up to 50 meV left. The size correction (after Kumagai and Oba) uses a static permittivity of 19 to 23 by axis. Each of two sites of O had its own search through the charges. The numbers here are for the site O2, on which the defect costs least in r²SCAN, to within 0.05 eV, at a charge of 0.", "Aligned by the mean electrostatic potential, HSE06's valence-band top lies 0.72 eV below r²SCAN's, and its conduction-band bottom 0.46 eV above r²SCAN's, whose gap is 4.79 eV with the supercell's settings. These values leave out spin–orbit coupling, which hardly changes the ground state's gap. Unless it is said below, a deep level stays put while those edges move, so its depth changes by that edge's shift.", "The formation energies and levels are from single points in our DFT code with r²SCAN, at the same k-point, on the structures that VASP relaxed: the perfect cell's and the defect's at charges of +3, +2, +1, 0 and −1. The elements' energies are our DFT code's too, as the chemical potentials are. The structures, the spins, the orbitals that decide which states count, the changes in the larger supercell and the relaxation that follows a capture are VASP's. So are r²SCAN's own gap and band edges above. Any other structure's energy is VASP's, plus the two codes' difference at the nearest of those charges.", "With r²SCAN, VASP also relaxed the states that are stable or nearly so in a larger supercell, of 192 atoms whose images lie 14.2 Å apart, and corrected them likewise. That changed their energies by +0.03 eV at +3, 0.00 eV at +2, 0.00 eV at +1, +0.01 eV at 0 and −0.02 eV at −1. The results include those changes, while the structures, the relaxation that follows a capture and any other state's energy are the first cell's. Counting from the valence-band top, the first cell alone gave (+3/+2) at 1.41 eV; (+2/0) at 1.68 eV; (0/−1) at 2.41 eV. Not all of that is settled.", "At a charge of −1, it has 3 Hf at 2.00 to 2.09 Å, where O had 3 Hf at 2.04 to 2.16 Å. At a charge of 0, with one unpaired electron and 69% of the atoms' spin on one N, it has 3 Hf at 2.09 to 2.19 Å, where O had 3 Hf at 2.04 to 2.16 Å. At a charge of +2, with one unpaired electron and 67% of the atoms' spin on one N, it has 1 O at 1.40 Å and 2 Hf at 2.09 to 2.20 Å, where O had 3 Hf at 2.04 to 2.16 Å (of which 1 Hf is now 3.25 Å away), and lies 1.0 Å off the site. At a charge of +3, it has 2 O at 1.45 Å and 2 Hf at 2.14 to 2.21 Å, where O had 3 Hf at 2.04 to 2.16 Å (of which 1 Hf is now 3.70 Å away), and lies 1.4 Å off the site.", "At a charge of +1 it or the atoms near it can rearrange, but the best such structure that was found misses being stable by 0.13 eV where it comes nearest: it has 1 O at 1.54 Å and 3 Hf at 2.15 to 2.31 Å, where O had 3 Hf at 2.04 to 2.16 Å, and lies 0.4 Å off the site, and one O atom has moved 0.8 Å towards the defect's site.", "At a charge of 0 the defect can capture an electron from the conduction-band bottom, which frees 3.58 eV. The energy that the atoms then give to phonons is too sensitive to the small forces that were left on the initial structure, so it isn't given, and nor is what follows from it. Any error in HSE06's gap passes into these energies.", "The levels on the other site are only for information, and are from r²SCAN's energies in the first supercell, counted from HSE06's valence-band top. On O1 it costs 0.35 eV less in mid-gap, and has (+3/0) at 1.67 eV; (0/−1) at 1.73 eV.", "The closed shell at a charge of +1 came out unstable beside a stable open one, from whose structure it wasn't started. So a lower form or spin of it may have been missed, and its energy and levels aren't settled.", "These numbers aren't settled, and are only for information. The charges that came out stable are +3, +2, 0 and −1. With the Fermi level at the valence-band top, the formation energy came out at 0.70 eV at a charge of +1. Counted from the valence-band top, the runs put the level (+2/0) at 1.68 eV.", "N₂ and O₂ are taken as no richer than at 1000 K and 1 bar, and all else is at 0 K. With the Fermi level less than 0.83 eV above the valence-band top, or less than 1.34 eV below the conduction-band bottom, its energy is below zero, so it would form until it had pushed the Fermi level back.", "No charge more positive than +3 was calculated, though it may reach one, so a level may be missing, and the formation energy too high. Only the nearest neighbours are listed, so longer bonds may be left out. An element's sites are numbered in the order in which the structure lists them. HSE06 often makes so wide a gap too narrow, by a few tenths of an eV or, in the widest, by over 2 eV, so levels may lie further from one edge or both than is given, and one just inside the true gap may be missed. The edges' error also passes into the formation energies of charged states, and of those with a shallow or localised carrier.", "The remaining notes are on the crystal's structure and ground state.", "The crystal lies 15 meV per atom above another structure of this formula, a measured one (COD 1528988) in space group P2_1/c."]}, "run_times": {"this_property": ["Our DFT code, r²SCAN single point, 7 runs: from 24 s (96 atoms, 1 k-point) to 3.1 min (96 atoms, 1 k-point, spin-polarised) on 4 vCPUs, summing to 12 min.", "Our DFT code, HSE06 single point with band energies (24 atoms, 18 k-points, bands at 8 k-points): 4.3 min on 16 vCPUs (Intel Xeon).", "Our DFT code, r²SCAN single point with band energies (24 atoms, 64 k-points, bands at 4 k-points): 20 s on 4 vCPUs (AMD EPYC).", "Our DFT code, r²SCAN DFPT Γ-point phonons, permittivity and Born charges with their ground state (24 atoms, 48 k-points, further k-points of its own for the field's response): 2.5 min on 4 vCPUs (AMD EPYC 9R05).", "pydefect, finite-size charge corrections, 73 runs: 2 to 4 s each on 4 vCPUs, summing to 3.2 min.", "Its runs, timed or not, include those on the perfect crystal, and any on an element, but not those behind its hull of competing phases."]}}